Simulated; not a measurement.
{"formula": "Zr6MoBi2", "space_group": "P-62m", "property": "relaxed structure and formation energy", "method": {"name": "r²SCAN", "program": "dft", "known_error": "On compounds other than oxides and halides in our tests, it missed measured formation enthalpies by 0.06 eV per atom and volumes by 1.6% on average. Its competing phases and elements may have used any of our builds. Put on one zero, their energies agreed within 0.13 meV per atom in nine of ten, but about one magnetic run in fifty ended in another state."}, "notes": ["A learned potential took the relaxation's first steps, and DFT finished it. No distortion of lower symmetry was looked for, except any that an order of spins or orbitals brings, so the crystal may be unstable against one.", "The values with spin–orbit coupling rest on a further run, with no atom moved. All the others leave it out. In our tests on four compounds of Pb, formation energies lay 0.12 eV per atom below measured enthalpies on average without the coupling, and 0.03 below with it.", "The hull is built from a list of measured and predicted phases of these elements, in the same method. Most of those were relaxed by a learned potential and then loosely by DFT, which in a few left the potential's cell as it was.", "In our tests the cohesive energies of 22 transition metals missed by 0.4 eV per atom on average, and a compound carries its elements' errors in proportion.", "Without spin–orbit coupling, which lowers free atoms of Tl, Pb, Bi and Po, the cohesive energy is too high.", "The states at the Fermi level are averaged over about 0.1 eV.", "A label such as Zr1 counts that element's sites, in the structure's order.", "The formation energy is relative to ω-Zr (lower in r²SCAN than its usual form), bcc Mo and rhombohedral Bi.", "Our list of phases has no other structure of this formula, so none was compared."], "structure": {"cell": {"a": 7.971, "c": 3.738}, "sites": [["Zr", "3f", 0.3962, 0, 0], ["Zr", "3g", 0.7566, 0, 0.5], ["Mo", "1a", 0, 0, 0], ["Bi", "2d", "1/3", "2/3", 0.5]], "relaxed_in": "r²SCAN", "before_relaxation": {"source": "a calculated one from the Alexandria database", "space_group": "P-62m", "cell": {"a": 8.02, "c": 3.73}, "sites": [["Zr", "3f", 0.3937, 0, 0], ["Zr", "3g", 0.755, 0, 0.5], ["Mo", "1a", 0, 0, 0], ["Bi", "2d", "1/3", "2/3", 0.5]]}}, "values": {"formation_energy_eV_per_atom": -0.292, "energy_above_hull_meV_per_atom": 14, "cohesive_energy_eV_per_atom": 5.22, "band_gap_eV": 0.0, "states_at_fermi_level_per_eV_per_atom": 0.59, "unenhanced_sommerfeld_coefficient_mJ_per_K2_per_mol_of_atoms": 1.39, "density_g_per_cm3": 8.57, "volume_Å3_per_atom": 22.85, "magnetic_order": "none", "formation_energy_with_spin_orbit_eV_per_atom": -0.271, "band_gap_with_spin_orbit_eV": 0.0, "states_at_fermi_level_with_spin_orbit_per_eV_per_atom": 0.59, "dimensions_of_bonding": 3, "is_polar": false, "nearest_neighbours_Å": {"Zr–Mo": 2.69, "Zr–Bi": 3.08}, "neighbours": {"Zr1": "4 Bi at 3.08 Å, 1 Mo at 3.16 Å and 8 Zr (4 at 3.33, 2 at 3.43 and 2 at 3.74 Å)", "Zr2": "2 Mo at 2.69 Å (88° apart), 2 Bi at 3.08 Å and 10 Zr at 3.33 to 3.74 Å", "Mo": "9 Zr (6 at 2.69 and 3 at 3.16 Å)", "Bi": "9 Zr at 3.08 Å"}, "shortest_distances_of_other_pairs_Å": {"Mo–Mo": 3.74, "Bi–Bi": 3.74}, "lowest_mixture_of_other_formulas": [{"formula": "Zr3Bi", "space_group": "I-4", "share_of_atoms": 0.667, "formation_energy_eV_per_atom": -0.324, "structure_is_from": "the Materials Project"}, {"formula": "Zr2Bi", "space_group": "I4/mmm", "share_of_atoms": 0.167, "formation_energy_eV_per_atom": -0.416, "structure_is_by_analogy": true}, {"formula": "ZrMo2", "space_group": "Fd-3m", "share_of_atoms": 0.167, "formation_energy_eV_per_atom": -0.13, "structure_is_from": "the Materials Project"}], "energy_above_that_mixture_meV_per_atom": 14}, "notes_on_the_results": {"notes": ["The relaxed crystal is itself among the listed phases, one from Alexandria.", "No lower state came from starting with parallel spins."]}, "run_times": {"relaxation_and_ground_state": ["The learned potential PET-MAD, first guess at the structure, which DFT may not use (9 atoms): 9 s on 4 vCPUs (AMD EPYC).", "r²SCAN single point, 5 runs (9 atoms): from 12 s (250 k-points, light settings) to 23 s (637 k-points) on 4 vCPUs (AMD EPYC), summing to 95 s.", "r²SCAN relaxation (9 atoms, 250 k-points, 6 steps): 26 s on 4 vCPUs (AMD EPYC).", "r²SCAN single point with band energies (9 atoms, 275 k-points, bands at 132 k-points): 13 s on 16 vCPUs (AMD EPYC).", "r²SCAN single point with density of states (9 atoms, 128 k-points, 1,024-point k-mesh for the density of states): 23 s on 4 vCPUs (AMD EPYC).", "r²SCAN+SOC single point with density of states (9 atoms, 128 k-points, 1,024-point k-mesh for the density of states): 29 s on 16 vCPUs (AMD EPYC).", "Together these used 21 vCPU-minutes."]}}